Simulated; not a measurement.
{"fragment": "CH3NH2", "formula": "CH5N", "face": "Co(0001)", "about": "Part of a network of reactions for the thermal atomic layer deposition of Co on itself. The slab was cut from the crystal at rev-vdW-DF2's lattice (a = 2.478, c = 4.003 Å), and is 6.0 Å thick, with its lowest 50% of atoms held. It's a magnet in rev-vdW-DF2, with up to 1.7 μB on an atom, and the learned potentials that proposed its structures take no spin. In rev-vdW-DF2's tests of this slab with Cl, CO and an adatom, a finer k-mesh than the energies' moved an energy of adsorption by up to 0.02 eV (1.2%), a wider cell (where the site was the same) by 0.01 eV (0.7%), and more held layers by 0.02 eV (0.9%), where the percentages are of those energies' mean size. r²SCAN+rVV10 makes the clean slab a stronger magnet than rev-vdW-DF2 does (1.80 μB an atom against 1.67), and can stand apart on it: counted from CH₄ and H₂, it puts a C atom 0.67 eV higher, against at most 0.13 on the pure metals without spin.", "method": "Plane-wave PAW DFT. rev-vdW-DF2 made the structures and vibrations, from starts that learned potentials proposed, and r²SCAN+rVV10, optB88-vdW and RPBE are single points on those structures. optB88-vdW is close kin to rev-vdW-DF2, so their agreement shows little, and RPBE has no dispersion, so it binds large fragments too weakly. A star marks what is adsorbed. Each fragment is alone in its cell on a clean face, where a film that grows is crowded and rough. Energies are electronic, with no zero-point energy unless they say so. The slab is Co64, with its lowest 32 atoms held, in a cell of 0.85 nm² by 22.5 Å, with a dipole correction. Its k-mesh is 2×2 shifted for structures and 3×3 shifted for energies, which are extrapolated from a Gaussian smearing of 0.2 eV. Each energy had a search for lower electronic states. rev-vdW-DF2's also tested for a magnet, and the other methods have spin only where it found one. Free molecules and solids were relaxed in rev-vdW-DF2 too, in cells and meshes of their own, and each method has one cutoff for them and the slab. Atoms count as bonded within 1.22 times the sum of their covalent radii plus 0.1 Å, and hollows of different stacking aren't told apart. Wavenumbers are with the slab held still, so by the reduced mass the stretch of a bond to one of its atoms is too low, by up to about half where that atom is much the lighter.", "search": "The learned potential PET-MAD relaxed 40 starts, which were made by docking it at random sites. It then tried 16 changes to the lowest. Another learned potential relaxed 96 more starts. DFT relaxed 4 of the proposed structures.", "known_errors": ["Against 9 binding energies of H, O and small molecules on Ru, Rh and Ir, derived from measurements, the mean absolute error was 0.33 eV (29% of the mean size) in rev-vdW-DF2, 0.49 (43%) in r²SCAN+rVV10, 0.33 (29%) in optB88-vdW and 0.29 (25%) in RPBE. In rev-vdW-DF2, all of them were too strong. RPBE's error is mostly that of NH₃ and two alkanes, which it binds too weakly or not at all. In rev-vdW-DF2, 7 differences between them of over 0.2 eV (0.61 on average) were 25% off, and 100% had the right sign. So rev-vdW-DF2 missed our pass mark (0.2 eV and 25%, with differences under 50% off and 85% right in sign). Trends between faces are barely tested. No measured case had a halogen, a precursor or a large ligand, or was on Mo or a compound.", "A random 75 early fragments were searched again, about three times as hard and from another seed. In rev-vdW-DF2 that found a state over 0.1 eV lower (3% of a mean formation energy) in 6 of them, by at most 0.8 eV. The larger ones among them had had about 50 to 65 starts on PET-MAD, where later ones have 112."], "adsorption_energy_eV": {"reaction": "CH3NH2(g) → CH3NH2*", "rev-vdW-DF2": -1.07, "r²SCAN+rVV10": -1.17, "optB88-vdW": -1.09, "RPBE": -0.39, "range": "0.78 eV, 84% of their mean size (0.10 eV without RPBE)", "signs": "agree"}, "formation_energy_eV": {"reaction": "CH4(g) + NH3(g) → CH3NH2* + H2(g)", "rev-vdW-DF2": -0.03, "r²SCAN+rVV10": -0.02, "optB88-vdW": -0.06, "RPBE": 0.77, "range": "0.83 eV, 377% of their mean size (0.04 eV without RPBE)", "signs": "differ, but only by RPBE's"}, "desorption": {"about": "Whole, by detailed balance with an ideal gas, assuming that every collision sticks with no barrier, on 15 sites a nm². It may react sooner. The adsorbate's atoms vibrate harmonically on a rigid slab, with imaginary modes and those under 50 cm⁻¹ raised to that, which understates the entropy of what is loosely bound.", "°C": [200, 300, 400], "rev-vdW-DF2_zero_point_change_on_adsorbing_eV": 0.08, "free_energy_of_adsorption_at_10_Pa_eV": {"rev-vdW-DF2": [0.18, 0.43, 0.67], "r²SCAN+rVV10": [0.08, 0.33, 0.57], "optB88-vdW": [0.16, 0.4, 0.65]}, "log10_rate_constant_per_s": {"rev-vdW-DF2": [6.1, 7.9, 9.1], "r²SCAN+rVV10": [5.0, 7.0, 8.3], "optB88-vdW": [5.9, 7.7, 8.9], "range": [1.1, 0.9, 0.8]}, "unbound_at_this_structure_or_too_weakly_bound_for_a_rate_in": ["RPBE"]}, "in_rev-vdW-DF2": {"bonded": "N to 1 Co", "bonds_to_the_slab_Å": {"N5–Co(s)": [2.09]}, "own_bonds_Å": {"C1–H2": 1.1, "C1–H3": 1.1, "C1–H4": 1.1, "C1–N5": 1.48, "N5–H6": 1.03, "N5–H7": 1.03}, "bader_charge_e": 0.09, "bader_charges_e": {"C1": 0.3, "H2": 0.03, "H3": 0.01, "H4": 0.03, "N5": -0.99, "H6": 0.36, "H7": 0.36}, "work_function_eV": {"clean": 5.21, "with_it": 4.09}, "d_band_centre_of_the_bonded_atoms_when_clean_eV": -1.39, "moment_of_the_cell_μB": {"clean": 106.89, "with_it": 106.58}, "largest_move_of_a_slab_atom_Å": 0.15, "wavenumbers_cm-1": "66 83 100 188 228 316 526 963 964 999 1169 1288 1397 1434 1445 1574 2928 3001 3019 3322 3385", "structure_Å": "C1 0.00 0.00 3.04; H2 0.02 -1.07 2.78; H3 -0.18 0.11 4.12; H4 0.98 0.43 2.78; N5 -1.05 0.67 2.24; H6 -1.97 0.28 2.48; H7 -1.09 1.67 2.48; Co(s) -0.98 0.62 0.15"}, "run_times": ["a search for a fragment's poses with the learned potential PET-MAD (71 atoms): 195 s on 16 vCPUs (AMD EPYC).", "relaxations with a learned potential, and not DFT (71 atoms): 12 s on one shared H100.", "rev-vdW-DF2 relaxation of a slab, 5 runs (64 to 71 atoms): 82 to 700 s each on 16 vCPUs (AMD EPYC, Intel Xeon).", "rev-vdW-DF2 single point on a slab, with a search for lower electronic states, 3 runs (64 to 71 atoms): 138 to 294 s each on 16 vCPUs (Intel Xeon).", "r²SCAN+rVV10 single point on a slab, with a search for lower electronic states, 2 runs (64 to 71 atoms): 241 to 293 s each on 16 vCPUs (AMD EPYC).", "optB88-vdW single point on a slab, with a search for lower electronic states, 2 runs (64 to 71 atoms): 266 to 277 s each on 16 vCPUs (Intel Xeon).", "RPBE single point on a slab, with a search for lower electronic states, 2 runs (64 to 71 atoms): 124 to 156 s each on 16 vCPUs (AMD EPYC, Intel Xeon).", "rev-vdW-DF2 force constants of an adsorbate by finite differences in the DFT code, 2 runs (71 atoms): 494 to 769 s each on 16 vCPUs (Intel Xeon)."]}